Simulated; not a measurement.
{"formula": "MgRhPdGe", "space_group": "F-43m", "property": "Bader charges", "method": {"name": "r²SCAN, with Bader's analysis of the density", "program": "our DFT code", "known_error": "In our tests on over 100 crystals, our DFT code's and VASP's mean charges of an element differed by 0.01 e in the median, and by about 0.3 e at most, in perchlorates, where our DFT code's match a calculation with all the electrons."}, "notes": ["A Bader charge is not an oxidation state: in a salt it's usually smaller, and in an alloy it also counts how the atoms share the space.", "Our own script averages the atoms' charges, and gives any maximum of the density on a bond between two like atoms of a non-metal or metalloid to those atoms.", "Electrons between the atoms, as in an electride, count as an atom's unless the density has a maximum there."], "structure": {"cell": {"a": 6.141}, "sites": [["Mg", "4a", 0, 0, 0], ["Rh", "4c", 0.25, 0.25, 0.25], ["Pd", "4d", 0.75, 0.75, 0.75], ["Ge", "4b", 0.5, 0.5, 0.5]], "relaxed_in": "r²SCAN", "starting_structure": "a calculated one from the Alexandria database"}, "values": {"mean_charges_e": {"Mg": 1.62, "Rh": -0.95, "Pd": -0.78, "Ge": 0.11}, "mean_basin_volumes_Å3": {"Mg": 5.0, "Rh": 19.5, "Pd": 18.5, "Ge": 14.9}}, "ground_state": {"method": "r²SCAN", "program": "our DFT code", "energy_above_hull_meV_per_atom": 104, "magnetic_order": "none"}, "run_times": {"this_property": ["Our DFT code, r²SCAN single point with Bader charges (4 atoms, 15×15×15 k-mesh): 22 s on 4 vCPUs (Intel Xeon)."]}}